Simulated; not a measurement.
{"film": "CoSi", "face": "CoSi(100)", "precursor": "Co(CH2CHCH2)(CO)3", "co_reactants": ["SiH3N(CH3)2"], "about": "A calculated cycle of thermal atomic layer deposition (ALD), in growth on one face of the film itself, so it says nothing of nucleation on another material. Its values are calculated, and use a measurement only where they say so. The precursor and the process may never have been tried, and volatility wasn't calculated. * marks an adsorbed species, (g) a gas and (s) a solid. Formulas show which atoms are joined, and no multiple bonds.", "caveat": "In rev-vdW-DF2's tests of this slab with Cl, CO and an adatom, a finer k-mesh than the energies' moved an energy of adsorption by up to 0.008 eV (0.5%), a wider cell (where the site was the same) by 0.005 eV (0.3%), and more held layers by 0.01 eV (0.7%), where the percentages are of those energies' mean size. The clean slab has no moment in rev-vdW-DF2, but r²SCAN+rVV10 has a magnetic state that is 20 meV an atom lower, which isn't used.", "series": ["Thermal ALD on CoSi(100) with SiH3N(CH3)2, in which the metal's precursor changes", "Thermal ALD on CoSi(100) from Co(CH2CHCH2)(CO)3, in which the co-reactant changes", "Thermal ALD from Co(CH2CHCH2)(CO)3 and SiH3N(CH3)2, in which the film or its face changes"], "conditions": "Co(CH2CHCH2)(CO)3 at 10 Pa for 2 s, then SiH3N(CH3)2 at 100 Pa for 10 s, each followed by 5 s in vacuum.", "method": {"slab": "The slab was cut from the crystal at rev-vdW-DF2's lattice (a = 4.419 Å), and is 7.5 Å thick, with its lowest 50% of atoms held and Co and Si outermost. In rev-vdW-DF2 it had the lowest surface energy, by only 1 to 3%, of 29 endings of 6 low-index faces that aren't polar, each in its smallest cell, at chemical potentials midway between those of the film's equilibria with its two neighbouring solids.", "dft": "Plane-wave PAW DFT in our DFT code. Each adsorbed fragment and each step was calculated alone on a slab about 11 to 14 Å wide. Learned potentials proposed poses and paths, and rev-vdW-DF2 gave the structures and the adsorbates' harmonic vibrations. r²SCAN+rVV10, optB88-vdW and RPBE are single points on those. optB88-vdW is close kin to rev-vdW-DF2, so their agreement shows little. RPBE has no dispersion, and can leave a molecule unbound on those structures, which acts as a false barrier to its landing, so its kinetics means little for bulky precursors. r²SCAN+rVV10 would make this slab a magnet, so for states with a moment it ran without spin, and rev-vdW-DF2's change with spin was added. ", "network": "The steps were listed by rule: the loss of each ligand, the scissions of small fragments, chosen transfers of H and of ligands, and the ways to volatile products. A step outside that list may be faster. A metal complex or silane that any of our cycles doses is taken only in the pose in which it lands, even where a step makes it on the face. Some have a form that is lower by 0.2 to about 2 eV, so such a step can be far too slow. A larger ligand breaks down only by the one or two routes that a rough search with the learned potential PET-MAD found easiest, and takes H in one order. That choice matters: for one Ru precursor, adding other cycles' carbon fragments cut the growth 7 to 600 times, and the precursor's own deposition thousands of times.", "rates": "Harmonic transition-state theory, on the adsorbates' own modes less a saddle's lowest, with those under 50 cm⁻¹ raised to that, and ideal gases with their full entropy. There's no tunnelling, and equivalent paths count once. Diffusion and a molecule's landing in its adsorbed state are assumed to have no barrier. An atom joins or leaves a solid, with no barrier, as a bare adatom. On a flat face a lone one usually lies well above the solid, so the last ligand may leave more easily at a real step or island. A metal atom can also do so with one of the face's O, as at a kink, and in a further run with one halogen. Either can give etching, which may or may not be real. Where DFT's layers of a compound film's own elements, or of Al or Zn, gather into islands, atoms also pass straight between those and the solids, which can speed etching as well as growth, though a step's values are a lone adatom's. Other atoms first have to leave theirs.", "simulation": "Our own mean-field rate equations, with 15 sites a nm² and nothing fitted to measurements, ran from the clean face for up to 100 cycles. Residues can go on building up for thousands, so even a growth that isn't marked as still changing may later fall, or stop. By-products never return, one with a metal, Si or B but no C or H leaves no faster than its vapour pressure in that functional allows (where it isn't also a reactant, and the calculated solids and 100 Pa of O2 can make it up; RPBE's is often many powers of ten above the others', and can give false etching), and the face keeps its structure. In a cycle, residues stay on top and block the face, and a solid that their chemical potentials favour is only noted. The precursor was also run by itself, on the steps that all its cycles on this face share, and once more with its metal's carbides, nitrides, oxides and phosphides free to grow and one atomic layer of the film within reach. Any carbon of its own can also become graphite, with no barrier, in a third such run, and in no other. In those three its own O, and its N except on a nitride, are crowded as its other fragments are. No other solid has a surface of its own, so the model can miss the growth of an oxide that ends a real window. The cycles ended sooner only where they repeated exactly, or were very slow to integrate. Any others are marked as still changing if their deposit varied by over 5% plus 0.005 atoms a nm² in the last 30, unless they swing. A swing's mean can depend on the time steps. The metal and each calculated compound of the film's two elements can grow, with no barrier to nucleation or to mixing, though a bare metal atom reaches a compound only through its pure solid, and one atomic layer of the earlier film can react in each cycle, or in the whole of a reactant's run by itself. Many windows rest on that depth. Si or B that nothing takes up stays adsorbed, so its dose limits itself by assumption. Bare foreign adatoms that are under 1e-20 a site name no solid, unless the face also holds islands of them, or bare carbon chains.", "crowding": "A fragment's binding weakens as in DFT's layers of it, or of one with the same two or more atoms other than H, and steeply beyond the densest, which a small cell can make too sharp for a large ligand. Any other, and NH3, is raised by the layer's spreading pressure times its van der Waals footprint, and if it's volatile by at most its binding. Any attraction in DFT's layers is left out, unless single atoms gather into islands. A gas with a calculated vapour pressure counts as volatile above 1e-4 Pa, a sharp switch that can itself start or stop the growth. Only this cycle's own layers lend their curves, so another cycle on this face may crowd the same fragment differently. A molecule that may lie on top of the layer takes almost no room, so one that evaporates slowly can pile up past a layer. A metal complex's saddle is raised as its reactants are, and any other by the mean of its two sides. There are no hydrogen bonds between unlike species, so NH3 and H2O are hindered too much. In 5678 of our rev-vdW-DF2 calculations of a fragment or a saddle in a layer of another, made after this rule was chosen, the mean rise was 0.52 eV, and 0.80 eV by this rule, whose mean error was 0.50 eV (77% of the rises' mean size). 40% of those layers were of O, CO, Cl or F, and 75% on pure metals. A full layer can jam, since a step's products need their whole size in it, which can give a false lack of growth. Growth can be very sensitive to those sizes: making one residue 7% smaller cut one cycle's a hundredfold, and giving fragments that differ only in H their own sizes, in place of one, moved some onsets by over 200 K, in several functionals alike. The model also assumes that H crowds only H, that bare metal atoms crowd only each other, that a co-reactant's own O, N, halogen, Si, B, Al or Zn species crowd only each other (but for O beside a halide or oxide precursor), and that all the rest crowd each other. In DFT's layers those groups do crowd each other. The assumption stands in for a real layer's defects and for reactions on top of it, so the groups' amounts can add up to more than a real face holds. One further run has a single group. Where a layer was calculated in two cells, and its lone fragment binds more strongly in the wider one than in the narrower, that gain is left out, as is any smaller repulsion."}, "checks_against_measurements": ["This model missed our pass mark against published processes (70% of each outcome right, and temperatures within 50 K, better than guessing their median and 75% in order). So did an earlier version, whose cases guided its changes. It ran at its own doses, on flat faces, and is fitted to no case, but wasn't built blind to any. Growth counted, self-limited or not, at any temperature that the paper tried, unless one foreign solid stayed favoured. The figures are rev-vdW-DF2's. Its new cases are too few for a pass. Of 6 processes that grew the metal, it grew it in 3, but all of those are just old cases with one more dose. In 6 that grew an oxide or a nitride, it grew no metal, but nothing else either. For 7 precursors, its temperatures of decomposition were a mean 219 K from the published ones (42% of the absolute temperature; +162 K with its sign), or 120 K (23%; +40 K) if their carbon can become graphite, against 85 K for guessing their median. Many of the published ones are only upper bounds, and one is disputed. On the old cases, which are no test of the changes, it grew the metal in 19 of the 24 that did (RPBE in 4, and rev-vdW-DF2 in 2 if every adsorbate crowds every other), and wrongly in 3 of the 11 that didn't. It was off by 78 K (16%; +58 K) in 18 lowest reported temperatures of growth, against 47 K for guessing, and by 267 K (50%; +255 K) in 8 of decomposition, or 126 K (24%; +37 K) with graphite, against 86 K. Temperatures outside 50 to 650 °C count as those ends, and without graphite 9 of the 15 precursors didn't decompose below 650 °C. Most of the processes that grew the metal burn the ligands of Ru, Rh or Ir, and none confirms the model's growth from a chloride, or of a silicide or an aluminide.", "Against the tabulated enthalpies of 26 whole reactions of 12 precursors (halides, carbonyls and RuO₄), for each molecule of precursor, the mean absolute error was 1.57 eV (47% of the mean size) in rev-vdW-DF2, 1.59 (47%) in r²SCAN+rVV10, 1.94 (57%) in optB88-vdW and 1.76 (52%) in RPBE. Every one was too far uphill in every method, so the methods' spread doesn't show this error. VASP repeated three of them in all but RPBE, and was a further 0.05 to 0.36 eV uphill (2% to 13% of the error). In rev-vdW-DF2, 93 differences between them of over 0.3 eV (5.1 on average) were 15% off, and 95% had the right sign. So rev-vdW-DF2 missed our pass mark (0.5 eV and 15%). For 3 that burn two precursors' ligands, the mean absolute error was 5.53 eV (8.9% of the mean size) in rev-vdW-DF2, 4.46 (7.1%) in r²SCAN+rVV10, 5.67 (9.1%) in optB88-vdW and 4.88 (7.8%) in RPBE. So rev-vdW-DF2 missed our pass mark (the same).", "Against 15 barriers of small molecules on Ru, Rh, Ir and NiAl, derived from measurements (three are those of functionals that match molecular beams, one of them RPBE), the mean absolute error was 0.41 eV (46% of the mean size) in rev-vdW-DF2, 0.50 (55%) in r²SCAN+rVV10, 0.35 (39%) in optB88-vdW and 0.16 (18%) in RPBE. On average rev-vdW-DF2 put the 7 from the gas 0.56 eV (77%) too low, the 5 splittings on the surface 0.29 eV (31%) too low and the 3 recombinations 0.28 eV (22%) too high. In rev-vdW-DF2, 29 differences between them of over 0.2 eV (0.87 on average) were 58% off, and 86% had the right sign. So rev-vdW-DF2 missed our pass mark (0.2 eV and 25%, with differences under 50% off and 85% right in sign). RPBE met it. Trends between faces are barely tested. No measured case had a halogen, a precursor or a large ligand, or was on Mo or a silicide.", "Against 9 binding energies of H, O and small molecules on Ru, Rh and Ir, derived from measurements, the mean absolute error was 0.33 eV (29% of the mean size) in rev-vdW-DF2, 0.49 (43%) in r²SCAN+rVV10, 0.33 (29%) in optB88-vdW and 0.29 (25%) in RPBE. In rev-vdW-DF2, all of them were too strong. RPBE's error is mostly that of NH₃ and two alkanes, which it binds too weakly or not at all. In rev-vdW-DF2, 7 differences between them of over 0.2 eV (0.61 on average) were 25% off, and 100% had the right sign. So rev-vdW-DF2 missed our pass mark (0.2 eV and 25%, with differences under 50% off and 85% right in sign). Trends between faces are barely tested. No measured case had a halogen, a precursor or a large ligand, or was on Mo or a compound."], "this_network": {"fragments": 85, "steps": {"with a saddle": 133, "with no saddle on their lowest proposed path": 5, "with an estimated top": 1}, "layers": 21}, "how_steps_are_given": "All are for the bare face, and count from reactants that lie apart, so crowding changes them. A rate is the constant times each reactant's coverage, and a landing's is for one site at its dose's pressure. The bonds and the prefactor are rev-vdW-DF2's, and the prefactor goes with the electronic barrier at 300 °C. The lists of fastest steps rank only scissions, chosen transfers and desorption, and not additions or most other reverse steps, which may be faster.", "cycle": {"simulation": "rev-vdW-DF2's at 250 °C", "outcome": "growth, off the film's composition, with solid C favoured; the deposit rises steeply with a longer dose of Co(CH2CHCH2)(CO)3, to several layers", "its last cycle's balance for each Co atom, to two figures, without traces but with side reactions, which an endless supply of gas can make huge": "Co(CH2CHCH2)(CO)3(g) + 2 SiH3N(CH3)2(g) → CoSi2(s) + 0.067 CH3CHCH2(g) + 0.39 CH3NCH2(g) + 0.42 C2H4(g) + 1.8 C2H2(g) + 1.6 HCN(g) + 3 CO(g) + 6.9 H2(g)", "route": "One closed route along that cycle's net flows, for one unit of CoSi2. Others run beside it, so its net reaction needn't be the balance.", "net": {"reaction": "Co(CH2CHCH2)(CO)3(g) + 2 SiH3N(CH3)2(g) → CoSi2(s) + 5/2 C2H2(g) + 2 HCN(g) + 3 CO(g) + 8 H2(g)", "electronic energy, and free energy at 200, 300 and 400 °C with each gas at 1 bar, in eV": {"rev-vdW-DF2": [11.85, 2.33, 0.69, -0.96], "r²SCAN+rVV10": [12.9, 3.38, 1.74, 0.09], "optB88-vdW": [11.8, 2.28, 0.65, -1.01], "RPBE": [10.76, 1.24, -0.4, -2.05]}, "agreement": "The functionals disagree on the sign at 300 °C, where they differ by up to 2.14 eV, or 246% of its mean size.", "by_other_methods": {"about": "Enthalpy at 298 K, partly from measurement. The gases and the solid's free atoms are in each method, in Gaussians, with rev-vdW-DF2's vibrations. The atoms condense by their elements' measured enthalpies of sublimation (CRC Handbook, 2000), and a compound forms from its elements in rev-vdW-DF2. It has no spin–orbit coupling, whose lowering of a heavy atom would put deposition further downhill. No rate or simulation uses it. Against the tabulated enthalpies of 12 reductions of gaseous halides and oxides by H₂, the mean absolute error was 0.46 eV (20% of the mean size) in ωB97M-V, 0.55 (23%) in ωB97M(2) and 0.35 (15%) in CCSD(T). So ωB97M-V missed our pass mark (0.5 eV and 15%). On the 26 reactions by which the slabs' methods were checked, the mean absolute error was 0.72 eV (21% of the mean size) in ωB97M-V, 0.85 (25%) in ωB97M(2) and 0.32 (9.4%) in CCSD(T). On the 3 that burn ligands, the mean absolute error was 1.68 eV (2.7% of the mean size) in ωB97M-V, 1.68 (2.7%) in ωB97M(2) and 0.32 (2.1%) in CCSD(T) (on the 1 that gave a value). No scored case had Rh or Ir. The double hybrid ωB97M(2) can break down on Ni and Co complexes: it gives 4.0 eV for Ni(CO)4 → Ni + 4 CO, over twice CCSD(T)'s 1.9. No scored case had Co.", "enthalpy_at_25_°C_eV": {"ωB97M-V": 8.02, "ωB97M(2)": 11.43}}}, "doses": [{"dose": "Co(CH2CHCH2)(CO)3", "sum": "Co(CH2CHCH2)(CO)3(g) + 2 Si* → CoSi2(s) + 3/2 C2H2(g) + 3 CO(g) + H2(g)", "steps": [{"step": "Co(CH2CHCH2)(CO)3(g) → Co(CH2CHCH2)(CO)3*", "rev-vdW-DF2": [-2.01, 0.0, 3.8, 3.7, 3.7], "r²SCAN+rVV10": [-2.34, 0.0, 3.8, 3.7, 3.7], "optB88-vdW": [-1.94, 0.0, 3.8, 3.7, 3.7], "RPBE": [-0.17, 0.0, -1.5, -1.6, -1.7]}, {"step": "Co(CH2CHCH2)(CO)3* → Co(CH2CHCH2)(CO)2* + CO*", "rev-vdW-DF2": [-1.94, 0.36, 9.9, 10.6, 11.1], "r²SCAN+rVV10": [-1.96, 0.41, 9.3, 10.1, 10.7], "optB88-vdW": [-1.92, 0.27, 10.8, 11.4, 11.7], "RPBE": [-2.08, 0.05, 13.0, 13.1, 13.1], "bonds_at_the_saddle": "Co–C 3.15 Å", "log10_prefactor": 13.7}, {"step": "Co(CH2CHCH2)(CO)2* → Co(CH2CHCH2)(CO)* + CO*", "rev-vdW-DF2": [-0.62, 0.22, 10.4, 10.9, 11.2], "r²SCAN+rVV10": [-0.71, 0.22, 10.4, 10.9, 11.2], "optB88-vdW": [-0.57, 0.22, 10.5, 10.9, 11.2], "RPBE": [-0.75, 0.13, 11.5, 11.7, 11.9], "bonds_at_the_saddle": "Co–C 2.35 Å", "log10_prefactor": 12.9}, {"step": "Co(CH2CHCH2)(CO)* → Co(CH2CHCH2)* + CO*", "rev-vdW-DF2": [-0.12, 0.35, 9.4, 10.2, 10.7], "r²SCAN+rVV10": [-0.2, 0.32, 9.8, 10.5, 11.0], "optB88-vdW": [-0.16, 0.28, 10.1, 10.8, 11.2], "RPBE": [-0.27, 0.23, 10.7, 11.2, 11.6], "bonds_at_the_saddle": "Co–C 2.37 Å", "log10_prefactor": 13.3}, {"step": "Co(CH2CHCH2)* → Co(CH2CHCH)* + H*", "rev-vdW-DF2": [0.5, 0.69, 6.3, 7.4, 8.2], "r²SCAN+rVV10": [0.53, 0.72, 6.0, 7.2, 8.0], "optB88-vdW": [0.52, 0.75, 5.7, 6.9, 7.8], "RPBE": [0.56, 0.73, 5.9, 7.1, 7.9], "bonds_at_the_saddle": "C–H 1.78 Å", "log10_prefactor": 13.5}, {"step": "Co(CH2CHCH)* → Co* + CH2CHCH*", "rev-vdW-DF2": [0.58, 1.41, -1.7, 0.8, 2.5], "r²SCAN+rVV10": [0.68, 1.61, -3.9, -1.0, 1.0], "optB88-vdW": [0.57, 1.4, -1.7, 0.8, 2.6], "RPBE": [0.54, 1.4, -1.7, 0.8, 2.6], "bonds_at_the_saddle": "Co–C 2.48 Å", "log10_prefactor": 13.1}, {"step": "CH2CHCH* → CH2CHC* + H*", "rev-vdW-DF2": [0.43, 0.91, 4.9, 6.4, 7.4], "r²SCAN+rVV10": [0.45, 0.98, 4.2, 5.8, 6.9], "optB88-vdW": [0.46, 0.96, 4.4, 5.9, 7.1], "RPBE": [0.59, 1.1, 2.9, 4.7, 6.0], "bonds_at_the_saddle": "C–H 1.56 Å", "log10_prefactor": 14.4}, {"step": "CH2CHC* → CHC* + CH2*", "rev-vdW-DF2": [0.9, 1.49, -2.0, 0.6, 2.5], "r²SCAN+rVV10": [0.89, 1.48, -1.9, 0.7, 2.5], "optB88-vdW": [0.83, 1.53, -2.4, 0.3, 2.2], "RPBE": [0.67, 1.53, -2.4, 0.3, 2.2], "bonds_at_the_saddle": "C–C 2.14 Å", "log10_prefactor": 13.7}, {"step": "CO* → CO(g)", "times": "3", "rev-vdW-DF2": [2.08, 2.08, -5.6, -1.9, 0.6], "r²SCAN+rVV10": [2.26, 2.26, -7.5, -3.5, -0.7], "optB88-vdW": [2.04, 2.04, -5.2, -1.6, 0.9], "RPBE": [1.72, 1.72, -1.7, 1.3, 3.4], "log10_prefactor": 16.4}, {"step": "CH2* → CH* + H*", "rev-vdW-DF2": [0.2, 0.61, 7.7, 8.6, 9.3], "r²SCAN+rVV10": [0.07, 0.6, 7.8, 8.7, 9.4], "optB88-vdW": [0.24, 0.69, 6.8, 7.9, 8.7], "RPBE": [0.38, 0.79, 5.8, 7.1, 8.0], "bonds_at_the_saddle": "C–H 1.73 Å", "log10_prefactor": 14.0}, {"step": "CHC* + H* → C2H2*", "rev-vdW-DF2": [-0.6, 0.18, 10.6, 10.9, 11.1], "r²SCAN+rVV10": [-0.57, 0.17, 10.8, 11.1, 11.3], "optB88-vdW": [-0.53, 0.3, 9.3, 9.9, 10.3], "RPBE": [-0.45, 0.52, 7.1, 8.0, 8.7], "bonds_at_the_saddle": "C–H 1.78 Å", "log10_prefactor": 12.5}, {"step": "2 CH* → C2H2*", "times": "1/2", "rev-vdW-DF2": [-0.08, 1.26, 0.0, 2.3, 3.9], "r²SCAN+rVV10": [0.16, 1.41, -1.7, 0.9, 2.7], "optB88-vdW": [-0.03, 1.32, -0.7, 1.7, 3.4], "RPBE": [-0.23, 1.24, 0.2, 2.4, 4.0], "bonds_at_the_saddle": "C–C 2.10 Å", "log10_prefactor": 13.3}, {"step": "C2H2* → C2H2(g)", "times": "3/2", "rev-vdW-DF2": [2.07, 2.07, -4.1, -0.4, 2.2], "r²SCAN+rVV10": [2.26, 2.26, -6.2, -2.1, 0.7], "optB88-vdW": [1.93, 1.93, -2.7, 0.8, 3.2], "RPBE": [1.34, 1.34, 3.7, 6.0, 7.7], "log10_prefactor": 17.8}, {"step": "2 H* → H2*", "rev-vdW-DF2": [-0.21, 0.22, 11.6, 12.0, 12.3], "r²SCAN+rVV10": [-0.26, 0.16, 12.2, 12.5, 12.7], "optB88-vdW": [-0.2, 0.26, 11.1, 11.6, 11.9], "RPBE": [-0.21, 0.26, 11.1, 11.6, 11.9], "bonds_at_the_saddle": "H–H 1.97 Å", "log10_prefactor": 13.9}, {"step": "H2* → H2(g)", "rev-vdW-DF2": [0.66, 0.66, 8.5, 9.6, 10.3], "r²SCAN+rVV10": [0.83, 0.83, 6.6, 8.0, 9.0], "optB88-vdW": [0.59, 0.59, 9.2, 10.2, 10.8], "RPBE": [0.44, 0.44, 10.8, 11.5, 11.9], "log10_prefactor": 15.3}, {"step": "Co* → Co(s)", "note": "r²SCAN+rVV10's energy is left out, since the adatom's borrowed change with spin wouldn't cancel against the solid's own. That functional's simulation still uses it.", "reaction_energy_eV": {"rev-vdW-DF2": -1.12, "optB88-vdW": -1.08, "RPBE": -0.96}}, {"step": "1/2 Co(s) + Si* → 1/2 CoSi2(s)", "times": "2", "reaction_energy_eV": {"rev-vdW-DF2": -0.59, "r²SCAN+rVV10": -0.55, "optB88-vdW": -0.58, "RPBE": -0.57}}]}, {"dose": "SiH3N(CH3)2", "sum": "2 SiH3N(CH3)2(g) → C2H2(g) + 2 HCN(g) + 7 H2(g) + 2 Si*", "steps": [{"step": "SiH3N(CH3)2(g) → SiH3N(CH3)2*", "times": "2", "rev-vdW-DF2": [-2.05, 0.0, 5.0, 4.9, 4.9], "r²SCAN+rVV10": [-2.34, 0.0, 5.0, 4.9, 4.9], "optB88-vdW": [-1.97, 0.0, 5.0, 4.9, 4.9], "RPBE": [-0.81, 0.0, 5.0, 4.9, 4.9]}, {"step": "SiH3N(CH3)2* → SiH2N(CH3)2* + H*, with no saddle by assumption", "times": "2", "note": "Many starts of SiH3N(CH3)2* fell apart as they relaxed on the learned potential PET-MAD, so the simulation lets it split and rejoin with no saddle, beside any path that has one. DFT didn't test that.", "reaction_energy_eV": {"rev-vdW-DF2": -0.26, "r²SCAN+rVV10": -0.38, "optB88-vdW": -0.12, "RPBE": -0.17}}, {"step": "SiH2N(CH3)2* → SiHN(CH3)2* + H*", "times": "2", "rev-vdW-DF2": [0.32, 0.41, 9.6, 10.3, 10.8], "r²SCAN+rVV10": [0.36, 0.51, 8.4, 9.3, 10.0], "optB88-vdW": [0.31, 0.39, 9.8, 10.4, 10.9], "RPBE": [0.28, 0.33, 10.4, 11.0, 11.4], "bonds_at_the_saddle": "Si–H 2.36 Å", "log10_prefactor": 13.9}, {"step": "SiHN(CH3)2* → SiN(CH3)2* + H*", "times": "2", "rev-vdW-DF2": [0.36, 0.36, 9.7, 10.4, 10.9], "r²SCAN+rVV10": [0.51, 0.51, 8.1, 9.1, 9.8], "optB88-vdW": [0.37, 0.38, 9.6, 10.4, 10.9], "RPBE": [0.31, 0.31, 10.2, 10.9, 11.3], "bonds_at_the_saddle": "Si–H 2.42 Å", "log10_prefactor": 13.6}, {"step": "SiN(CH3)2* → N(CH3)2* + Si*", "times": "2", "note": "Its lowest proposed path had no saddle. Any further barrier is the height of a pose on that path over the lowest one.", "rev-vdW-DF2": [-0.2, 0.32, 11.2, 11.8, 12.2], "r²SCAN+rVV10": [-0.23, 0.29, 11.5, 12.0, 12.4], "optB88-vdW": [-0.2, 0.29, 11.5, 12.0, 12.4], "RPBE": [-0.22, 0.28, 11.6, 12.1, 12.5], "log10_prefactor": 14.6}, {"step": "N(CH3)2* → CH3NCH2* + H*", "times": "2", "rev-vdW-DF2": [0.25, 0.79, 5.8, 7.0, 7.9], "r²SCAN+rVV10": [0.19, 0.74, 6.2, 7.4, 8.2], "optB88-vdW": [0.32, 0.9, 4.6, 6.1, 7.1], "RPBE": [0.37, 0.93, 4.3, 5.8, 6.9], "bonds_at_the_saddle": "C–H 1.67 Å", "log10_prefactor": 13.9}, {"step": "CH3NCH2* → CH3NCH* + H*", "times": "2", "rev-vdW-DF2": [0.34, 0.63, 8.3, 9.3, 10.0], "r²SCAN+rVV10": [0.37, 0.63, 8.3, 9.3, 10.0], "optB88-vdW": [0.32, 0.65, 8.1, 9.1, 9.8], "RPBE": [0.17, 0.56, 9.1, 9.9, 10.5], "bonds_at_the_saddle": "C–H 1.64 Å", "log10_prefactor": 14.8}, {"step": "CH3NCH* → CH3NC* + H*", "times": "2", "rev-vdW-DF2": [0.31, 0.97, 5.6, 7.2, 8.4], "r²SCAN+rVV10": [0.3, 0.99, 5.3, 7.0, 8.2], "optB88-vdW": [0.32, 1.03, 4.9, 6.7, 7.9], "RPBE": [0.1, 0.9, 6.4, 7.9, 8.9], "bonds_at_the_saddle": "C–H 1.50 Å", "log10_prefactor": 15.8}, {"step": "CH3NC* → CH2NC* + H*", "times": "2", "rev-vdW-DF2": [0.58, 1.05, 1.3, 3.0, 4.2], "r²SCAN+rVV10": [0.55, 1.08, 1.0, 2.8, 4.0], "optB88-vdW": [0.61, 1.14, 0.4, 2.3, 3.6], "RPBE": [0.96, 1.44, -2.8, -0.4, 1.3], "bonds_at_the_saddle": "C–H 1.65 Å", "log10_prefactor": 12.3}, {"step": "CH2NC* → CHNC* + H*", "times": "2", "rev-vdW-DF2": [0.31, 0.45, 9.1, 9.8, 10.2], "r²SCAN+rVV10": [0.32, 0.43, 9.3, 9.9, 10.3], "optB88-vdW": [0.36, 0.52, 8.4, 9.1, 9.7], "RPBE": [0.42, 0.59, 7.7, 8.5, 9.2], "bonds_at_the_saddle": "C–H 1.71 Å", "log10_prefactor": 13.7}, {"step": "CHNC* → CN* + CH*", "times": "2", "rev-vdW-DF2": [-0.1, 0.98, 3.5, 5.2, 6.5], "r²SCAN+rVV10": [-0.34, 1.0, 3.3, 5.1, 6.4], "optB88-vdW": [-0.12, 0.9, 4.3, 5.9, 7.1], "RPBE": [-0.08, 0.92, 4.1, 5.8, 7.0], "bonds_at_the_saddle": "N–C 2.19 Å", "log10_prefactor": 13.9}, {"step": "CN* + H* → HCN*", "times": "2", "rev-vdW-DF2": [-0.12, 0.51, 7.9, 8.8, 9.5], "r²SCAN+rVV10": [-0.09, 0.52, 7.8, 8.8, 9.5], "optB88-vdW": [-0.11, 0.56, 7.3, 8.4, 9.1], "RPBE": [-0.09, 0.56, 7.3, 8.4, 9.1], "bonds_at_the_saddle": "C–H 1.51 Å", "log10_prefactor": 13.3}, {"step": "HCN* → HCN(g)", "times": "2", "rev-vdW-DF2": [1.27, 1.27, 3.6, 5.8, 7.4], "r²SCAN+rVV10": [1.48, 1.48, 1.3, 4.0, 5.8], "optB88-vdW": [1.21, 1.21, 4.3, 6.4, 7.8], "RPBE": [0.67, 0.67, 10.0, 11.1, 11.9], "log10_prefactor": 17.0}, {"step": "2 CH* → C2H2*", "values": "as above"}, {"step": "C2H2* → C2H2(g)", "values": "as above"}, {"step": "2 H* → H2*", "times": "7", "values": "as above"}, {"step": "H2* → H2(g)", "times": "7", "values": "as above"}]}]}, "competing_reactions": {"fastest_steps_of_each_reactant_and_ligand": {"Co(CH2CHCH2)(CO)3*": [{"step": "Co(CH2CHCH2)(CO)3* → Co(CH2CHCH2)(CO)2* + CO*", "values": "as above"}, {"step": "Co(CH2CHCH2)(CO)3* → Co(CH2CHCH)(CO)3* + H*", "rev-vdW-DF2": [-0.29, 0.55, 9.0, 9.9, 10.5], "r²SCAN+rVV10": [-0.31, 0.59, 8.7, 9.6, 10.3], "optB88-vdW": [-0.21, 0.54, 9.1, 10.0, 10.6], "RPBE": [-0.19, 0.28, 11.9, 12.3, 12.5], "bonds_at_the_saddle": "C–H 1.54 Å", "log10_prefactor": 14.8}, {"step": "Co(CH2CHCH2)(CO)3* + H* → Co(CO)3* + CH3CHCH2*", "note": "Its top is the highest of several saddles.", "rev-vdW-DF2": [-1.77, 0.81, 5.2, 6.8, 7.9], "r²SCAN+rVV10": [-1.74, 0.96, 3.7, 5.5, 6.8], "optB88-vdW": [-1.8, 0.76, 5.7, 7.2, 8.2], "RPBE": [-2.16, 0.65, 7.0, 8.2, 9.1], "bonds_at_the_saddle": "Co–C 2.06 Å, C–H 1.73 Å", "log10_prefactor": 13.9}, {"step": "Co(CH2CHCH2)(CO)3* → Co(CH2CHCH2)(CO)3(g)", "rev-vdW-DF2": [2.01, 2.01, -1.3, 2.3, 4.8], "r²SCAN+rVV10": [2.34, 2.34, -4.9, -0.6, 2.3], "optB88-vdW": [1.94, 1.94, -0.7, 2.9, 5.3], "RPBE": [0.17, 0.17, 13.0, 13.1, 13.1], "log10_prefactor": 20.0}], "SiH3N(CH3)2*": [{"step": "SiH3N(CH3)2* → SiH2N(CH3)2* + H*", "rev-vdW-DF2": [-0.26, 0.07, 12.8, 12.9, 12.9], "r²SCAN+rVV10": [-0.38, 0.09, 12.6, 12.7, 12.8], "optB88-vdW": [-0.12, 0.09, 12.6, 12.7, 12.8], "RPBE": [-0.17, 0.08, 12.7, 12.8, 12.9], "bonds_at_the_saddle": "Si–H 2.26 Å", "log10_prefactor": 13.5}, {"step": "SiH3N(CH3)2* → N(CH3)2* + SiH3*", "rev-vdW-DF2": [-0.02, 2.3, 4.2, 5.5], "r²SCAN+rVV10": [-0.06, 1.12, 1.3, 3.3, 4.7], "optB88-vdW": [0.06, 1.03, 2.2, 4.1, 5.4], "RPBE": [-0.05, 1.05, 2.0, 3.9, 5.2], "bonds_at_the_saddle": "N–Si 2.64 Å", "log10_prefactor": 13.1}, {"step": "SiH3N(CH3)2* → SiH3N(CH3)2(g)", "rev-vdW-DF2": [2.05, 2.05, -2.8, 0.9, 3.4], "r²SCAN+rVV10": [2.34, 2.34, -5.9, -1.7, 1.3], "optB88-vdW": [1.97, 1.97, -1.9, 1.6, 4.0], "RPBE": [0.81, 0.81, 10.5, 11.8, 12.7], "log10_prefactor": 18.9}], "CH2CHCH2*": [{"step": "CH2CHCH2* → CH2CHCH* + H*", "rev-vdW-DF2": [0.49, 1.27, 2.0, 4.1, 5.6], "r²SCAN+rVV10": [0.47, 1.38, 0.8, 3.2, 4.8], "optB88-vdW": [0.54, 1.29, 1.8, 4.0, 5.5], "RPBE": [0.59, 1.33, 1.4, 3.6, 5.2], "bonds_at_the_saddle": "C–H 1.84 Å", "log10_prefactor": 15.3}, {"step": "CH2CHCH2* → CH2CH* + CH2*", "rev-vdW-DF2": [0.4, 1.16, 1.6, 3.6, 5.0], "r²SCAN+rVV10": [0.39, 1.17, 1.4, 3.5, 4.9], "optB88-vdW": [0.4, 1.19, 1.2, 3.3, 4.8], "RPBE": [0.43, 1.2, 1.1, 3.2, 4.7], "bonds_at_the_saddle": "C–C 2.31 Å", "log10_prefactor": 13.8}], "CO*": [{"step": "CO* → CO(g)", "values": "as above"}, {"step": "CO* → C* + O*", "rev-vdW-DF2": [1.45, 2.74, -16.5, -11.6, -8.1], "r²SCAN+rVV10": [1.52, 2.84, -17.6, -12.5, -8.9], "optB88-vdW": [1.36, 2.79, -17.1, -12.0, -8.5], "RPBE": [2.04, 3.03, -19.7, -14.2, -10.3], "bonds_at_the_saddle": "C–O 1.86 Å", "log10_prefactor": 12.5}]}, "the_precursor_alone": {"gases_given_off_less_taken_up_per_nm2": {"CO(g)": 29, "H2(g)": 16, "Co(CH2CHCH2)(CO)3(g)": -9.6, "C2H2(g)": 7.1, "C2H4(g)": 0.24, "CH3CHCH2(g)": 0.13}, "left_on_each_nm2": {"C2*": 6.8, "Co*": 0.12}, "one_of_its_routes": "Co(CH2CHCH2)(CO)3(g) → Co(s) + 3/2 C2H2(g) + 3 CO(g) + H2(g)", "steps": [{"step": "Co(CH2CHCH2)(CO)3(g) → Co(CH2CHCH2)(CO)3*", "values": "as above"}, {"step": "Co(CH2CHCH2)(CO)3* → Co(CH2CHCH2)(CO)2* + CO*", "values": "as above"}, {"step": "Co(CH2CHCH2)(CO)2* → Co(CH2CHCH2)(CO)* + CO*", "values": "as above"}, {"step": "Co(CH2CHCH2)(CO)* → Co(CH2CHCH2)* + CO*", "values": "as above"}, {"step": "Co(CH2CHCH2)* → Co(CH2CHCH)* + H*", "values": "as above"}, {"step": "Co(CH2CHCH)* → Co* + CH2CHCH*", "values": "as above"}, {"step": "CH2CHCH* → CH2CHC* + H*", "values": "as above"}, {"step": "CH2CHC* → CHC* + CH2*", "values": "as above"}, {"step": "CO* → CO(g)", "times": "3", "values": "as above"}, {"step": "CH2* → CH* + H*", "values": "as above"}, {"step": "CHC* + H* → C2H2*", "values": "as above"}, {"step": "2 CH* → C2H2*", "times": "1/2", "values": "as above"}, {"step": "C2H2* → C2H2(g)", "times": "3/2", "values": "as above"}, {"step": "2 H* → H2*", "values": "as above"}, {"step": "H2* → H2(g)", "values": "as above"}, {"step": "Co* → Co(s)", "values": "as above"}]}, "by_thermodynamics": {"about": "Each reactant's most favourable overall reaction by itself or with the film, whatever its rate, among the calculated solids and this network's gases, by rev-vdW-DF2's free energy at 300 °C.", "Co(CH2CHCH2)(CO)3": {"reaction": "4 CoSi(s) + Co(CH2CHCH2)(CO)3(g) → 5/2 Co2Si(s) + 3/2 SiO2(s) + 19/4 C(s) + 5/4 CH4(g)", "electronic energy, and free energy at 200, 300 and 400 °C with each gas at 1 bar, in eV": {"rev-vdW-DF2": [-8.73, -8.06, -7.93, -7.79], "r²SCAN+rVV10": [-9.76, -9.09, -8.96, -8.82], "optB88-vdW": [-9.29, -8.63, -8.49, -8.35], "RPBE": [-6.76, -6.1, -5.97, -5.83]}, "agreement": "The functionals agree on the sign at 300 °C, where they differ by up to 2.99 eV, or 38% of its mean size."}, "SiH3N(CH3)2": {"reaction": "SiH3N(CH3)2(g) → 1/4 Si3N4(s) + 1/4 SiC(s) + H2(g) + 7/4 CH4(g)", "electronic energy, and free energy at 200, 300 and 400 °C with each gas at 1 bar, in eV": {"rev-vdW-DF2": [-2.97, -3.84, -4.0, -4.16], "r²SCAN+rVV10": [-3.24, -4.11, -4.27, -4.43], "optB88-vdW": [-3.0, -3.87, -4.04, -4.19], "RPBE": [-2.63, -3.5, -3.66, -3.82]}, "agreement": "The functionals agree on the sign at 300 °C, where they differ by up to 0.61 eV, or 15% of its mean size."}}, "decomposition_in_the_gas": {"method": "Single points in Gaussian bases in our DFT code, on PBE0-D3(BJ) structures, for the single steps that a search with the learned potential OrbMol-v2 found likeliest. Saddles have transition-state theory's rates, and bonds that break without one a ceiling, from rejoining at every collision. The rates are for 10 Pa of the vapour in 100 Pa of N2, and are forward ones alone, so less is lost where the products rejoin. Surfaces, chains and routes of several steps aren't counted, and can be far faster. Against 5 measured rates of silanes' and aluminium alkyls' eliminations at high pressure, the rates were off by a mean factor of 18.1 in ωB97M-V, 19.8 in PBE0-D3(BJ) and 86.0 in r²SCAN-D4. As free-energy barriers, in ωB97M-V, 8 differences between them of over 0.2 eV (0.68 on average) were 29% off, and 100% had the right sign. So ωB97M-V missed our pass mark (tenfold, with differences under 50% off and 85% right in sign). No transition metal's rate was checked, nor the slowing at low pressure. These rates aren't in the simulation.", "Co(CH2CHCH2)(CO)3": {"fastest_at_400_°C": "Co(CH2CHCH2)(CO)3 → Co(CH2CHCH2)(CO)2 + CO", "log10 of a ceiling on the calculated channels' forward rate per second at 200, 300 and 400 °C": {"ωB97M-V": [5.6, 6.3, 6.6], "PBE0-D3(BJ)": [4.8, 5.8, 6.3], "r²SCAN-D4": [3.1, 4.9, 5.8], "ωB97M(2)": [0.8, 3.6, 5.1], "CCSD(T)": [4.6, 5.7, 6.3]}}, "SiH3N(CH3)2": {"fastest_at_400_°C": "SiH3N(CH3)2 → SiHN(CH3)2 + H2", "log10 of the calculated channels' forward rate per second at 200, 300 and 400 °C": {"ωB97M-V": [-14.8, -9.8, -6.3], "PBE0-D3(BJ)": [-13.4, -8.7, -5.3], "r²SCAN-D4": [-12.9, -8.3, -4.9], "ωB97M(2)": [-15.8, -10.6, -7.0], "CCSD(T)": [-15.0, -10.0, -6.5]}}}}, "simulated_growth": {"about": "Simulated every 25 °C. Growth is the metal's atoms a nm² in the last cycle, and counts from 0.15. It's unlimited, as in chemical vapour deposition, if it's over 30 or if a dose of the precursor by itself still deposits over a quarter as much after 200 to 1,900 s of it, on the shared steps, which lack any traps or routes that this cycle's add. That deposit may then still be changing, by tenfold or more. What one reactant deposits otherwise is named at about that share, and etching is a net loss of the metal. Such rates assume an endless supply of gas. Self-limited growth needn't be saturated, since the cycle may clear the residues that stop a reactant by itself. A window is where growth is self-limited, the metal's share of the deposit is within 9 at.% of the film's, the precursor doesn't go on depositing with its residues, and no foreign solid is named. One is named only if it's favoured at the end of every dose (in unlimited growth, of the precursor's), among the elements and the incomplete set of compounds, nearly all binary, that were calculated. The face also has to hold over one atom a nm² of each of its foreign elements, even if only in whole ligands, so a solid may be favoured within a window too. Of several, the one that gains most for each of its atoms is named, though another may be more stable. Where the cycles swing, and no solid passes that test in all of them, one that passes it in over half of them is named. Wherever growth passed those tests as self-limited, up to five cycles were also run with the precursor's dose 100 times as long, and likewise with that of any co-reactant with Al or Zn. The precursor's part of a deposit is its metal, and that co-reactant's is all the rest. Unless that part was then under 4.5 atoms a nm², or under 7.5 times the usual growth, whole runs followed with the dose 10 and 100 times as long, and one that swings gives its mean. A rise from one length to the next is steep if each usual dose's length adds over 0.15 atoms a nm², and over a quarter of the usual growth. Growth doesn't count as self-limited where that part passes 45 atoms a nm² (80 for the precursor on a metal, with a co-reactant of Si or B, or with one of Al or Zn where the precursor alone deposits under 0.15) with or after a steep rise, even if it then levels off. Where the hundredfold dose gave under 45, but over 13.5 and over 22.5 times the usual growth, a dose 1,000 times as long was run too, which counts only if its own rise is steep. All those runs start from the clean face, which a longer dose can poison sooner, so a rise can be missed. All four functionals put every checked deposition from a halide, a carbonyl or RuO4 too far uphill, by about half of its enthalpy's mean size, so a lack of growth, or etching, may be false even where they agree.", "doubt": "Any metal from the precursor by itself grows at this compound face's rates, though it would soon cover the face, so such growth may be false. At 250 °C in rev-vdW-DF2 the deposit rises in step with the precursor's dose, though the precursor alone deposits almost nothing. That run has only the shared steps, and may crowd the precursor's own O, N or Si differently, so either result may be false. The precursor's carbon has no sink in the model's main runs, so any that stays shuts the face, and limits the growth by assumption. A lack of deposition by the precursor alone, or a window's upper end, is therefore no sign that it's stable. In the other limit, if its carbon can also become graphite with no barrier, which may be too easy, the precursor alone first goes on depositing at 200 °C in rev-vdW-DF2. Only bare C atoms and chains become graphite, so any other fragments can jam the face, and delay that by over 100 K. Growth counts as self-limited at 375 to 575 °C in RPBE, though it's unlimited at a lower temperature. Only thresholds tell the two apart, so it may still rise in step with the dose. At 175 °C in r²SCAN+rVV10 the cycles don't settle, but swing, and their mean is given. Such swings need the model's uniform layer, and may not be real.", "rev-vdW-DF2": {"outcomes": {"50 to 150 °C": "no growth of CoSi, with solid C favoured", "175 to 200 °C": "self-limited growth, off the film's composition, with solid C favoured", "225 °C": "no growth of CoSi, with solid C favoured", "250 to 275 °C": "growth, off the film's composition, with solid C favoured; the deposit rises steeply with a longer dose of Co(CH2CHCH2)(CO)3, to several layers", "300 to 400 °C": "unlimited growth, off the film's composition, with solid C favoured", "425 °C": "unlimited growth, off the film's composition, with solid C favoured; a dose converts or removes nearly all of the main solid within reach, so the amounts may depend on that assumed depth", "450 to 650 °C": "unlimited growth, off the film's composition, with solid C favoured; a dose converts or removes nearly all of the main solid within reach, so the amounts may depend on that assumed depth; the precursor by itself deposits more if its residues can form Co3C (which is unstable to its elements at 300 °C, and so stands for an impure film)"}, "°C": [100, 150, 200, 250, 300, 350], "Co in a cycle": [0, 0.041, 0.96, 1.0, 3.9, 4.8, 5.8], "Si in a cycle": [0, 0.083, 1.9, 2.0, 7.9, 9.5, 12], "Co from the precursor alone, with no sink for its carbon": [0.006, 0.012, 0.12, 0.075, 1.3, 2.5, 3.5], "Co from the precursor alone, if its residues can form solids, and its carbon graphite, with no barrier": [0.006, 0.014, 0.8, 12, 79, 520, 2600], "atoms a nm² in a cycle with longer doses of Co(CH2CHCH2)(CO)3": {"200 °C": {"times as long": [1, 10, 100], "Co": [0.96, 2.1, 12], "Si": [1.9, 4.1]}, "250 °C": {"times as long": [1, 10, 100], "Co": [1.0, 7.8, 67], "Si": [2.0, 16]}, "275 °C": {"times as long": [1, 10, 100], "Co": [2.5, 14, 120], "Si": [5.0, 29, 250]}}, "C left in broken ligands by its first dose": [0.48, 12, 12, 13, 14, 14], "at_150_°C_where_the_cycles_give_no_growth": {"left_on_each_nm2": {"Si*": 14, "CH2CHC*": 1.6, "CHNC*": 1.4, "Co(CH2CHCH)*": 1.1}, "most_limiting_step": "CH2CHC* → CHC* + CH2*, in the dose and purge of SiH3N(CH3)2. Its barrier on the bare face is 1.49 eV. Made ten times faster both ways, it raises the growth a few cycles later from 0.042 to 0.17, the most of 32 tried that pile up no residue. Over the last 20 of 200 more cycles the mean growth is 0.13 with that haste, and 0.043 without."}}, "r²SCAN+rVV10": {"°C": [100, 150, 200, 250, 300, 350], "Co in a cycle": [0, 0, 0.02, 0.22], "Si in a cycle": [0, 0, 0.041, 0.44], "Co from the precursor alone, with no sink for its carbon": [0.0065, 0, 0, 0.024, 0.19], "Co from the precursor alone, if its residues can form solids, and its carbon graphite, with no barrier": [0.0065, 0], "where_the_layer_swings_from_cycle_to_cycle_so_that_the_last_ones'_mean_is_given": "175 °C", "C left in broken ligands by its first dose": [0.53, 2.6, 13, 13, 13, 14], "at_150_°C_where_the_cycles_give_no_growth": {"most_limiting_step": "None was confirmed. Making CH2CHC* → CHC* + CH2* ten times faster both ways raises the growth a few cycles later from 2.7e-06 to 2.9e-05, the most of 29 tried that pile up no residue, but that gain fades. Over the last 20 of 200 more cycles the mean growth is 2.9e-06 with that haste, and 2.6e-06 without. No other step was followed so long."}}, "optB88-vdW": {"outcomes": {"50 to 150 °C": "no growth of CoSi, with solid C favoured", "175 to 200 °C": "self-limited growth, off the film's composition, with solid C favoured", "225 to 550 °C": "unlimited growth, off the film's composition, with solid C favoured", "575 to 650 °C": "unlimited growth, off the film's composition, with solid C favoured; the precursor by itself deposits more if its residues can form Co3C (which is unstable to its elements at 300 °C, and so stands for an impure film)"}, "°C": [100, 150, 200, 250, 300, 350], "Co in a cycle": [0, 0.067, 1.4, 6.0, 29, 180, 740], "Si in a cycle": [0.0093, 0.14, 2.8, 12, 59, 370, 1500], "Co from the precursor alone, with no sink for its carbon": [0.0053, 0.26, 3.1, 27, 180, 740], "Co from the precursor alone, if its residues can form solids, and its carbon graphite, with no barrier": [0.0053, 0.32, 5.9, 38, 290, 1700], "atoms a nm² in a cycle with longer doses of Co(CH2CHCH2)(CO)3": {"200 °C": {"times as long": [1, 10, 100], "Co": [1.4, 2.4, 11], "Si": [2.8, 4.8, 22]}}, "still_changing_in_the_last_cycle": "150 °C", "earlier_cycles_that_did_grow_where_the_last_doesn't,_if_ten_or_more": {"150 °C": 10}, "C left in broken ligands by its first dose": [0.71, 8.1, 11, 10, 10, 10, 10], "at_150_°C_where_the_cycles_give_no_growth": {"left_on_each_nm2": {"Si*": 13, "CH2CHC*": 2.7, "Co(CH2CHCH)*": 0.64, "CHNC*": 0.54}, "most_limiting_step": "CH2CHC* → CHC* + CH2*, in the dose and purge of SiH3N(CH3)2. Its barrier on the bare face is 1.53 eV. Made ten times faster both ways, it raises the growth a few cycles later from 0.065 to 0.13, the most of 32 tried that pile up no residue. Over the last 20 of 200 more cycles the mean growth is 0.18 with that haste, and 0.043 without."}}, "RPBE": {"outcomes": {"50 to 200 °C": "no growth of CoSi, with solid C favoured", "225 to 275 °C": "unlimited growth, off the film's composition, with solid C favoured", "300 to 325 °C": "unlimited growth, off the film's composition", "350 °C": "unlimited growth, off the film's composition; the precursor by itself deposits more if its residues can form Co3C (which is unstable to its elements at 300 °C, and so stands for an impure film)", "375 to 500 °C": "self-limited growth, off the film's composition", "525 to 575 °C": "self-limited growth, off the film's composition, with solid C favoured", "600 to 650 °C": "no growth of CoSi, with solid C favoured"}, "°C": [100, 150, 200, 250, 300, 350], "Co in a cycle": [0.006, 0.01, 0.055, 0.25, 0.29, 0.26], "Si in a cycle": [0.012, 0.02, 0.11, 0.49, 0.58, 0.56, 0.51], "Co from the precursor alone, with no sink for its carbon": [0.0075, 0.012, 0.018, 0.13, 0.23, 0.12, 0.041], "the same if its residues can form solids": [0.0075, 0.012, 0.018, 0.13, 0.23, 0.18, 0.073], "Co from the precursor alone, if its residues can form solids, and its carbon graphite, with no barrier": [0.0076, 0.01, 0.021, 0.29, 0.34, 0.33, 0.3], "atoms a nm² in a cycle with longer doses of Co(CH2CHCH2)(CO)3": {"375 °C": {"times as long": [1, 10, 100], "Co": [0.27, 2.3, 6.9], "Si": [0.54, 4.5, 14]}, "400 °C": {"times as long": [1, 10, 100], "Co": [0.26, 1.9, 5.7], "Si": [0.51, 3.9, 12]}}, "C left in broken ligands by its first dose": [0.94, 1.0, 0.86, 0.8, 0.56, 0.51, 0.53], "at_200_°C_where_the_cycles_give_no_growth": {"left_on_each_nm2": {"Si*": 13, "CH3NC*": 0.53, "CH2CHC*": 0.47, "CO*": 0.2}, "most_limiting_step": "CH2CHC* → CHC* + CH2*, in the dose and purge of SiH3N(CH3)2. Its barrier on the bare face is 1.53 eV. Made ten times faster both ways, it raises the growth a few cycles later from 0.055 to 0.11, the most of 40 tried that pile up no residue. Over the last 20 of 200 more cycles the mean growth is 0.087 with that haste, and 0.055 without."}}, "rev-vdW-DF2, if every adsorbate crowds every other": {"50 °C": "no growth of CoSi, with solid C favoured", "75 °C": "no growth of CoSi", "100 °C": "no growth of CoSi, with solid C favoured", "125 to 250 °C": "no growth of CoSi", "275 to 325 °C": "unlimited growth, off the film's composition, with solid C favoured", "350 to 575 °C": "no growth of CoSi", "600 to 650 °C": "no growth of CoSi; the precursor by itself deposits more if its residues can form Co3C (which is unstable to its elements at 300 °C, and so stands for an impure film)"}}, "one_simulated_cycle": {"about": "Cycle 46 of rev-vdW-DF2's simulation at 250 °C, on each nm². Only the largest amounts are given.", "doses": [{"dose": "Co(CH2CHCH2)(CO)3", "gases_given_off_less_taken_up": {"CO(g)": 3.0, "H2(g)": 1.2, "Co(CH2CHCH2)(CO)3(g)": -1.0, "C2H2(g)": 0.78, "C2H4(g)": 0.094, "CH3CHCH2(g)": 0.033}, "left_after_its_purge": {"Si*": 13, "C2*": 6.3, "CH2CHC*": 0.084}, "change_in_solids": {"CoSi2(s)": 0.75, "CoSi(s)": 0.22}}, {"dose": "SiH3N(CH3)2", "gases_given_off_less_taken_up": {"H2(g)": 5.7, "SiH3N(CH3)2(g)": -2.0, "HCN(g)": 1.6, "C2H2(g)": 1.0, "CH3NCH2(g)": 0.39, "C2H4(g)": 0.32, "CH3CHCH2(g)": 0.034}, "left_after_its_purge": {"Si*": 14, "C2*": 6.0}, "change_in_solids": {"CoSi2(s)": 0.25, "CoSi(s)": -0.22}}]}, "simulated_window_up_to_400_°C": {"rev-vdW-DF2": "none", "r²SCAN+rVV10": "none", "optB88-vdW": "none", "RPBE": "none", "agreement": "No functional has one.", "rev-vdW-DF2, if every adsorbate crowds every other": "none", "self-limited growth, without the window's other conditions": {"rev-vdW-DF2": "175 to 200 °C", "r²SCAN+rVV10": "175 °C", "optB88-vdW": "175 to 200 °C", "RPBE": "375 to 400 °C"}}}